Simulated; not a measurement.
{"formula": "YNi2Cu3", "space_group": "P6/mmm", "property": "phonon-limited electrical resistivity", "method": {"name": "Harmonic phonons and their coupling to the electrons by linear response in r²SCAN, without spin–orbit coupling, and then the Boltzmann equation, whose result our own script scales to the converged plasma energy", "program": "dft", "known_error": "In our tests it gave 0.35 to 1.6 times the measured resistivities of 37 compounds, and typically 0.85 times."}, "notes": ["The mesh of phonons stands for a supercell 12 Å wide. The electrons' smearing of 0.4 eV, with which the phonons were calculated, can hide a weak charge-density wave. For the sums over the Fermi surface, the phonons and their coupling were interpolated onto a much denser mesh.", "The resistivity that is given without an axis is the inverse of the conductivity's mean over directions, the mean free path is a mean too, and the plasma energy a root mean square.", "In our tests on 20 superconductors, λ in r²SCAN was typically 1.5 times the value inferred from experiment."], "caution": "Some of these results are doubtful; see the notes after them.", "structure": {"cell": {"a": 4.898, "c": 4.008}, "sites": [["Y", "1a", 0, 0, 0], ["Ni", "2c", "1/3", "2/3", 0], ["Cu", "3g", 0.5, 0, 0.5]], "relaxed_in": "r²SCAN", "starting_structure": "a calculated one from the Open Quantum Materials Database"}, "values": {"resistivity_300K_microohm_cm": 9.5, "resistivity_by_axis_300K_microohm_cm": {"a": 10, "c": 8.6}, "resistivity_rise_300K_percent_per_K": 0.36, "resistivity_77K_microohm_cm": 1.5, "resistivity_of_8nm_wire_along_best_of_three_axes_300K_microohm_cm": 24, "current_weighted_mean_free_path_300K_nm": 19, "drude_lifetime_300K_fs": 30, "electronic_thermal_conductivity_by_wiedemann_franz_300K_W_per_m_K": 77, "plasma_energy_eV": 4.1, "plasma_energy_by_axis_eV": {"a": 4.0, "c": 4.4}, "root_mean_square_fermi_speed_1e6_m_per_s": 0.54, "states_of_both_spins_at_fermi_level_per_eV_per_atom": 0.31, "electron_phonon_coupling_lambda": 0.14, "transport_electron_phonon_coupling": 0.13, "phonon_energy_below_which_half_of_the_transport_coupling_lies_meV": 16, "phonon_energy_below_which_half_of_the_resistivity_at_77K_lies_meV": 15}, "ground_state": {"method": "r²SCAN", "program": "dft", "energy_above_hull_meV_per_atom": 0, "magnetic_order": "none"}, "notes_on_the_results": {"notes": ["The density of states is averaged over much less than 0.1 eV, and a mean over that range differs from it.", "In μΩ cm, the resistivity is 1207 times the transport coupling, λ_tr, over the square of the plasma energy in eV, times 0.96 for how fully 300 K excites the phonons, and times 1.04 for the rest: the current favours the states that scatter least, and the bands change within kT of the Fermi level. The rise with temperature and the value at 77 K are by Ziman's formula, which at 77 K lay 10 to 80% above the full Boltzmann equation in our tests.", "The wire is a square one along c, the best of three directions at right angles, whose walls scatter every electron diffusely. Wires in other directions may differ: in our two tests on cubic metals, they gave up to 7% more in NiAl, and about twice as much in ReO₃.", "The mean free path isn't scaled to the converged plasma energy, and its convergence with the mesh for the Fermi surface wasn't checked. With an eighth of the points on the mesh for the Fermi surface, the resistivity comes out 1% lower, and changes by up to 3% along single directions, and the wire's differs by under 1%. The full mesh's density of states is within 3% of the converged one. The phonons' own mesh wasn't refined. The phonons were calculated directly at none of the wavevectors that would double the primitive cell, so an instability there could be missed."]}, "run_times": {"this_property": ["r²SCAN single point, 2 runs (6 atoms): 6 s (150 k-points) and 17 s (1,200 k-points) on 4 vCPUs (Intel Xeon).", "r²SCAN relaxation (6 atoms, 576 k-points, 2 steps): 12 s on 4 vCPUs (Intel Xeon).", "r²SCAN DFPT electron–phonon coupling with its ground state, Boltzmann resistivity and Eliashberg equations (6 atoms, 9×9×9 k-mesh, 3×3×3 q-mesh, 20×20×20 fine k- and q-mesh): 4.8 min on 60 vCPUs (Intel Xeon).", "Together these used 4.8 vCPU-hours."]}}